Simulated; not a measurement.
{"material": "amorphous Ti₅₈Nb₁₉Al₁₄La₉ oxide", "nominal_atomic_percent": {"Al": 4.7, "La": 3.02, "Nb": 6.38, "O": 66.44, "Ti": 19.46}, "how_its_cells_were_made": "The learned potential PET-MAD-S 1.6 cooled 6 melts of about 99 atoms (starting temperature 2800 to 3400 K) at 61 to 75 K/ps, with its pressure corrected to DFT's, to 45% of their starting temperature, and then to 300 K in a few ps. VASP, in r²SCAN+rVV10 without spin, then relaxed each glass's atoms and volume at 0 K. Springs kept the hot anions from pairing. So fast a quench leaves more disorder than a real glass has, and the composition may really crystallise or unmix.", "cell": "Number 5 of 6. One cell's values scatter about the glass's.", "atoms_in_the_cell": {"Al": 4, "La": 3, "Nb": 7, "O": 68, "Ti": 20}, "structure": {"method": "A learned potential's quench, last relaxed in r²SCAN+rVV10 by our DFT code.", "cubic_cell_side_angstrom": 10.781, "positions_angstrom": {"Al": [[7.0, 4.56, 8.61], [4.33, 9.78, 0.55], [8.72, 6.06, 7.32], [9.54, 3.1, 7.09]], "La": [[10.28, 8.42, 5.36], [3.03, 5.96, 0.68], [2.2, 2.0, 6.97]], "Nb": [[4.84, 0.78, 4.64], [9.89, 4.85, 10.4], [1.28, 5.25, 8.17], [7.88, 9.74, 0.87], [5.09, 6.82, 7.74], [8.44, 4.3, 4.31], [1.94, 8.92, 8.93]], "O": [[8.94, 2.88, 5.46], [0.19, 0.86, 6.97], [1.22, 2.31, 3.99], [2.31, 0.2, 5.07], [7.64, 9.79, 2.98], [8.14, 2.55, 3.06], [9.84, 9.23, 1.05], [0.85, 0.48, 1.91], [4.51, 6.32, 9.33], [7.98, 8.81, 9.92], [5.56, 5.94, 1.17], [9.18, 2.08, 8.47], [9.16, 7.79, 7.4], [3.15, 8.14, 4.79], [3.7, 6.32, 3.23], [9.9, 0.25, 4.45], [0.9, 1.33, 9.69], [6.5, 2.9, 9.15], [4.21, 4.07, 2.42], [3.84, 8.39, 1.55], [5.93, 7.26, 3.64], [9.59, 5.96, 1.02], [4.32, 6.09, 6.06], [2.3, 2.57, 1.38], [1.09, 7.31, 1.56], [10.11, 5.76, 8.62], [3.95, 9.28, 9.69], [6.06, 9.98, 0.78], [8.76, 0.62, 1.87], [1.29, 8.73, 6.83], [7.42, 5.22, 2.65], [2.69, 10.46, 7.85], [7.54, 7.81, 1.47], [9.93, 4.63, 3.37], [6.1, 4.39, 4.6], [0.93, 9.37, 3.47], [8.71, 5.73, 5.53], [1.82, 7.06, 9.22], [8.0, 0.77, 10.51], [0.4, 3.73, 7.29], [1.82, 9.74, 0.11], [4.04, 1.79, 3.24], [9.35, 3.2, 0.37], [0.95, 6.64, 4.33], [8.39, 4.31, 7.62], [6.67, 0.95, 4.65], [3.68, 8.24, 7.47], [3.76, 0.68, 0.68], [4.45, 2.37, 5.9], [2.85, 4.15, 8.22], [1.52, 4.87, 2.41], [7.02, 6.34, 7.94], [4.76, 9.96, 3.6], [9.45, 7.4, 3.35], [0.97, 4.73, 10.26], [7.75, 5.18, 10.16], [0.18, 9.55, 8.97], [7.93, 8.63, 5.23], [3.91, 1.72, 8.64], [3.01, 4.32, 4.86], [6.07, 0.23, 8.58], [4.19, 3.64, 10.72], [4.56, 10.42, 6.22], [8.55, 10.56, 7.94], [5.43, 4.46, 7.59], [1.71, 6.12, 6.64], [6.04, 8.61, 7.78], [6.22, 2.3, 1.22]], "Ti": [[0.86, 0.46, 3.81], [7.89, 8.86, 8.16], [2.65, 6.21, 4.93], [7.69, 8.04, 3.63], [4.34, 8.21, 3.3], [0.71, 9.16, 1.58], [1.83, 1.0, 0.45], [8.29, 0.72, 3.71], [0.08, 6.23, 2.75], [10.37, 0.49, 8.53], [4.43, 2.39, 1.36], [5.42, 5.39, 2.94], [2.76, 9.43, 6.09], [2.34, 3.42, 3.08], [7.42, 6.1, 1.01], [4.77, 4.18, 5.79], [8.06, 2.19, 1.21], [7.49, 1.29, 8.89], [4.67, 10.02, 8.1], [4.47, 3.3, 8.98]]}}, "density": {"method": "The volume that VASP's r²SCAN+rVV10 gave after the learned potential's quench.", "known_error": "It was 4% from the measured density (root mean square) in 45 oxide glasses and dense films.", "g_per_cm3": 4.27}, "thermal_conductivity": {"method": "Calculated by the harmonic theory of Allen and Feldman, in r²SCAN+rVV10 without spin, by our plane-wave PAW DFT code. That relaxed the cell's atoms again at its volume, to 0.003 eV/Å, and found its force constants by perturbation theory, at 500 eV and Γ. They were interpolated to 4×4×4 wavevectors, with the long-ranged forces of the Born charges. A mode's diffusivity sums its couplings to the others by the heat flux, and we gave that sum's delta function a Gaussian's standard deviation of 1.2 meV, which is four spacings of the lower half of the modes. The modes have Bose–Einstein statistics, and the structure is frozen at every temperature. Anharmonicity, the long free paths of sound waves, any electrons' heat and a film's interfaces are left out.", "known_error": "It usually reads low, and it failed its check on films. For about 55 bulk oxide glasses at room temperature, it gave a median 0.8 of the measured value, and 0.65 to 1.1 for eight in ten. About a quarter of those were measured as diffusivities, which we multiplied by our own heat capacities. For 19 oxide and nitride films the median was 0.8 too, but that range was 0.5 to 1.6, and it predicted the changes between one laboratory's films no better than assuming none. In–Zn and In–Ga–Zn oxides read 0.45 to 0.75, and no oxide of Hf or Zr could be checked. Other temperatures are nearly unchecked, and the cold values can be much lower still, as Si₃N₄'s was at 100 K.", "cautions": ["Some of these results are doubtful; see the notes after them."], "at_300_k_w_per_m_k": 1.07, "along_x_y_and_z_at_300_k_w_per_m_k": [1.12, 1.06, 1.02], "by_temperature_w_per_m_k": {"100 K": 0.483, "150 K": 0.702, "200 K": 0.863, "250 K": 0.981, "300 K": 1.07, "400 K": 1.18, "500 K": 1.24, "600 K": 1.28}, "notes_on_the_results": {"cautions": ["In this cell, some interpolated modes away from Γ are imaginary, and are left out."]}}, "dielectric_response": {"method": "Perturbation theory in r²SCAN+rVV10 by our DFT code, on a shifted 2×2×2 mesh, with the ions' part from the harmonic modes at Γ. One soft mode can dominate that part in a cell.", "known_error": "These weren't themselves checked against measurements. In 356 oxide cells both constants were a median 2% above those of a method in VASP, whose static constant erred by about 25% against measured oxides. That one was 1.6 to 1.8 times too high for five of nine films with much La or Zr, and only 0.4 to 0.6 of the four highest measured constants, those of Nb₂O₅, SrTa₂O₆, LaLuO₃ and a bismuth borate.", "electronic_dielectric_constant": 4.86, "static_dielectric_constant": 24.5, "mean_born_charges_e": {"Al": 3.38, "La": 4.53, "Nb": 6.23, "O": -2.52, "Ti": 5.04}}, "run_times": ["r²SCAN+rVV10 relaxation, perturbation theory with a field and Allen–Feldman sums in our DFT code (102 atoms): 605 s on 16 vCPUs (AMD EPYC)."]}